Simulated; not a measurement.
{"formula": "Rh2In2Sn", "space_group": "P4/mbm", "property": "Mössbauer parameters", "of": {"nucleus": "119Sn"}, "method": {"name": "r²SCAN", "program": "dft", "known_error": "In our tests its isomer shifts missed 27 measured ones by 0.12 mm/s on average, and its splittings were typically a quarter off, and too large for tin(II)."}, "notes": ["The parameters are for atoms at rest. Velocities are for the γ ray of 23.87 keV. The splitting has the sign of eQVzz, for the excited level's tabulated quadrupole moment Q of −132 mb (Stone, IAEA, INDC(NDS)-0833, 2021).", "The isomer shift is against CaSnO₃ or SnO₂, from the density at the nucleus by a straight line that is fitted to the measured shifts of 27 sites. How well it ranks similar crystals hasn't been tested.", "Spin–orbit coupling is left out, which can move the gradients at and beside In and Sn. In our tests it moved some heavy elements' by next to nothing, and Bi's in Bi₂Se₃ by over half."], "caution": "The crystal's structure or ground state is in some doubt; see the notes after the results.", "structure": {"cell": {"a": 7.04, "c": 3.766}, "sites": [["Rh", "4g", 0.1522, 0.6522, 0], ["In", "4h", 0.351, 0.851, 0.5], ["Sn", "2a", 0, 0, 0]], "relaxed_in": "r²SCAN", "starting_structure": "a calculated one from the Alexandria database"}, "values": {"sites": {"Sn": {"isomer_shift_mm_per_s": 1.9, "quadrupole_splitting_mm_per_s": -2.28, "Vzz_1e21_V_per_m2": 27.5, "asymmetry": 0, "Vzz_axis": "along c"}}}, "ground_state": {"method": "r²SCAN", "program": "dft", "energy_above_hull_meV_per_atom": 129, "magnetic_order": "none"}, "notes_on_the_results": {"notes": ["By Löwdin's projections, Sn's valence shell holds 1.32 s and 2.40 p electrons, of which the p orbital along the axis of Vzz holds 0.66 electrons, and the two across it 0.87 each on average. These counts move charge from anions to cations, so they compare only between sites with like neighbours, and to about 0.03 electron. In our tests such counts followed large changes of a gradient, but not always those of about 10%. In a few test crystals an s electron was worth about +3.6 mm/s of shift, and a p electron −0.4.", "The remaining notes are on the crystal's structure and ground state.", "Another structure of this formula, one from Alexandria in space group P-3m1, lies 119 meV per atom below the crystal."]}, "run_times": {"this_property": ["r²SCAN single point with electric field gradients (10 atoms, 2,106 k-points): 24 s on 16 vCPUs (Intel Xeon).", "r²SCAN single point with electric field gradients (10 atoms, 980 k-points): 39 s on 4 vCPUs (Intel Xeon).", "r²SCAN single point (10 atoms, 450 k-points): 42 s on 4 vCPUs (Intel Xeon).", "Together these used 12 vCPU-minutes."]}}